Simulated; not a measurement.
{"formula": "LiAlTeSe", "space_group": "Cc", "property": "orbital make-up of the electronic states", "method": {"name": "r²SCAN+rVV10, with Löwdin's projections of the states", "program": "our DFT code", "known_error": "In our tests on 61 crystals, our DFT code and VASP agreed within 0.05 eV on a centre and 1 point on a share nine times in ten, but another choice of orbitals often changes a share by 10 to 60% of itself, and typically moves a centre by 0.1 eV, or by 0.3 for an early metal's d and 0.7 for a metal's p."}, "notes": ["Our DFT code projects the states on free atoms' orbitals, made orthogonal by Löwdin's method, and our own script averages over energy, so counts and shares are approximate.", "A shell's centre is the mean energy of the middle 80% of its filled states, over all its element's atoms, and its marks are the means around their 10% and 90% points. Its count includes its share of the bonds, so a formally empty shell has one too.", "Energies are from the valence-band top, and states are counted down to −17 eV. A shell may have gaps between its marks, so its centre is a mean and needn't be a level. Weight in a distant band can pull a mark far out, and the centre too.", "The shares of the highest filled and the lowest empty state are means over any states that are degenerate with them. Those within 0.3 eV can differ, since a flatter band nearby can outweigh that state.", "The rest of the states lies in shells that aren't named, such as most elements' outer s, or in no orbital, as between the atoms. Most metals' empty p shells aren't projected on, so their neighbours' counts and shares take in part of that weight.", "These states are calculated without spin–orbit coupling, which would split Se 4p and Te 5p.", "The remaining notes are on the crystal's structure and ground state.", "The gap in r²SCAN+rVV10 is typically 20 to 30% too narrow, by our tests.", "With spin–orbit coupling a gap in r²SCAN+rVV10 is usually too narrow, so it needn't be nearer the real one than the gap without."], "structure": {"cell": {"a": 8.622, "b": 8.643, "c": 6.965, "beta": 126.36}, "sites": [["Li", "4a", 0, 0.142, 0], ["Al", "4a", 0.0285, 0.3851, 0.4988], ["Te", "4a", 0.1539, 0.1313, 0.7495], ["Se", "4a", 0.1347, 0.3887, 0.2482]], "relaxed_in": "r²SCAN+rVV10", "starting_structure": "a calculated one, made by putting other elements into a structure from the Materials Project or the Crystallography Open Database and relaxing it with the learned potential PET-OMat"}, "values": {"filled_shells": {"Al 3p": {"electrons_per_atom": 1.7, "centre_eV": null, "lower_mark_eV": null, "upper_mark_eV": -1.4}, "Te 5s": {"electrons_per_atom": 1.7, "centre_eV": -10.25, "lower_mark_eV": -10.6, "upper_mark_eV": -7.3}, "Te 5p": {"electrons_per_atom": 4.7, "centre_eV": -1.48, "lower_mark_eV": -3.8, "upper_mark_eV": -0.2}, "Se 4p": {"electrons_per_atom": 4.8, "centre_eV": -2.23, "lower_mark_eV": -4.5, "upper_mark_eV": -0.8}}, "shares_within_0.3_eV_of_the_valence_band_top_percent": {"Te 5p": 78, "Se 4p": 15, "Al 3p": 3, "the rest": 3}, "shares_within_0.3_eV_of_the_conduction_band_bottom_percent": {"Al 3p": 53, "Te 5p": 6, "Se 4p": 5, "Te 5s": 4, "the rest": 33}, "shares_of_the_highest_filled_state_percent": {"Te 5p": 86, "Se 4p": 9, "Al 3p": 2, "Te 5s": 1, "the rest": 2}, "shares_of_the_lowest_empty_state_percent": {"Al 3p": 55, "Te 5p": 5, "Te 5s": 5, "Se 4p": 4, "the rest": 31}}, "ground_state": {"method": "r²SCAN+rVV10", "program": "our DFT code", "energy_above_hull_meV_per_atom": 11, "magnetic_order": "none"}, "notes_on_the_results": {"notes": ["Part of Al 3p lies far down, among the s bands, which pull its lower mark down to −12.0 eV, and can pull its centre too, which comes out at −4.74 eV, so neither is given as a value."]}, "run_times": {"this_property": ["Our DFT code, r²SCAN+rVV10 single point with density of states (8 atoms, 5×5×5 k-mesh, 10×10×10 k-mesh for the density of states): 37 s on 16 vCPUs (Intel Xeon)."]}}